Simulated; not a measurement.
{"formula": "Sr2BiFeO6", "space_group": "I4/m", "property": "electric field gradients and quadrupole couplings", "method": {"name": "r²SCAN+U (U = 2.5 eV on Fe)", "program": "dft", "known_error": "In our tests on 74 crystals, none a known magnet or with a U, 83 quadrupole couplings lay typically 10% from the measured ones, but small ones can be far off, and in four salts with nearly degenerate d orbitals Fe's Mössbauer splittings were mostly 1.6 to 3 times too large."}, "notes": ["The gradients are for atoms at rest. Vzz is the tensor's principal value of largest size. A coupling is the size of eQVzz/h, for the isotope's tabulated quadrupole moment Q (Stone, IAEA, INDC(NDS)-0833, 2021, and for Bi arXiv:2503.19488). A site's number counts its element's sites in the structure's order. The gradients are calculated with harder PAW data than usual, which can change the gradients at elements other than Bi by about a tenth.", "Spin–orbit coupling is left out, which can move the gradients at and beside Bi. In our tests it moved some heavy elements' by next to nothing, and Bi's in Bi₂Se₃ by over half.", "The gradients are those of the magnetic state, whose order, uneven filling of the orbitals or slight distortion can give a site a gradient or an asymmetry that the structure's symmetry forbids. Where it makes a site's atoms differ, the largest is given. An NQR line leaves out the hyperfine field of that order, which would split it.", "The remaining notes are on the crystal's structure and ground state.", "In our tests on oxides, the gap in r²SCAN with a U missed measured ones by 0.5 eV on average, and was about as often too wide as too narrow.", "r²SCAN+U can choose the wrong magnetic order, or give one to a crystal that really has none."], "caution": "The crystal's structure or ground state is in some doubt; see the notes after the results.", "values": {"sites": {"Sr": {"Vzz_1e21_V_per_m2": -6.1, "asymmetry": 0.0, "isotope": "87Sr", "quadrupole_coupling_size_MHz": 45.0, "highest_NQR_line_MHz": 7.5}, "Bi": {"Vzz_1e21_V_per_m2": 2.63, "asymmetry": 0.0, "Vzz_axis": "along c (towards a neighbouring O)", "isotope": "209Bi", "quadrupole_coupling_size_MHz": 26.8, "highest_NQR_line_MHz": 4.47}, "Fe": {"Vzz_1e21_V_per_m2": 1.25, "asymmetry": 0.0}, "O1": {"Vzz_1e21_V_per_m2": 11.0, "asymmetry": 0.0, "isotope": "17O", "quadrupole_coupling_size_MHz": 6.79, "highest_NQR_line_MHz": 2.04}, "O2": {"Vzz_1e21_V_per_m2": 10.7, "asymmetry": 0.0, "isotope": "17O", "quadrupole_coupling_size_MHz": 6.61, "highest_NQR_line_MHz": 1.98}}}, "structure": {"cell": {"a": 5.676, "c": 8.215}, "sites": [["Sr", "4d", 0, 0.5, 0.25], ["Bi", "2a", 0, 0, 0], ["Fe", "2b", 0, 0, 0.5], ["O", "4e", 0, 0, 0.255], ["O", "8h", 0.2039, 0.3076, 0]], "relaxed_in": "r²SCAN+U (U = 2.5 eV on Fe)", "starting_structure": "a calculated one from the Alexandria database"}, "ground_state": {"method": "r²SCAN+U", "program": "dft", "energy_above_hull_meV_per_atom": 6, "magnetic_order": "antiferromagnetic"}, "notes_on_the_results": {"notes": ["By Löwdin's projections, Bi's p orbital along the axis of Vzz holds 0.57 electrons, and the two across it 0.57 each on average. These counts move charge from anions to cations, so they compare only between sites with like neighbours, and to about 0.03 electron. In our tests an imbalance of under 0.2 electron followed the gradient poorly.", "The remaining notes are on the crystal's structure and ground state.", "The crystal lies 6 meV per atom above another structure of this formula, one from Alexandria in space group P2_1/c.", "In rougher runs, whose k-points may differ, another magnetic order has nearly the lowest one's energy, and a gap in r²SCAN+U that is about 0.4 eV wider."]}, "run_times": {"this_property": ["r²SCAN+U single point with electric field gradients (20 atoms, 150 k-points, spin-polarised, 800 eV cutoff): 28 s on 16 vCPUs (AMD EPYC).", "r²SCAN+U single point (20 atoms, 150 k-points, spin-polarised): 24 s on 16 vCPUs (AMD EPYC).", "Together these used 14 vCPU-minutes."]}}